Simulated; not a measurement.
{"formula": "Cs3ErY2S6", "space_group": "C2/m", "property": "band gap", "method": {"name": "HSE06, without phonons or spin–orbit coupling", "program": "our DFT code", "known_error": "In our tests on six semiconductors with 4f electrons in the core, HSE06's gap was narrower than the measured one, mostly an edge of absorption, by 0.35 eV on average and by up to 0.6."}, "notes": ["HSE06's band edges were sought on its k-mesh, at points where the ground state's bands lie at or near their edges, and where its own levels pointed to a narrower gap. So a place that symmetry doesn't fix is usually taken from those bands, and is only rough.", "Real 4f levels can lie within the gap, and absorb light below it.", "Coordinates of k are in the reciprocal axes of the conventional cell.", "The remaining notes are on the crystal's structure and ground state.", "Er is calculated as trivalent, with its 4f electrons held in the core, so their moment and levels are left out. Its PAW file is pslibrary's, regenerated with an added f projector that was set by agreement with VASP."], "structure": {"cell": {"a": 7.009, "b": 12.139, "c": 8.35, "beta": 106.25}, "sites": [["Cs", "2a", 0, 0, 0], ["Cs", "4g", 0, 0.3329, 0], ["Er", "2d", 0, 0.5, 0.5], ["Y", "4h", 0, 0.1666, 0.5], ["S", "4i", 0.2303, 0, 0.6828], ["S", "8j", 0.226, 0.3348, 0.6824]], "relaxed_in": "r²SCAN+rVV10", "starting_structure": "a calculated one from the Alexandria database"}, "values": {"band_gap_eV": 3.04, "gap_type": "indirect", "valence_top_at": "Γ", "conduction_bottom_at": "zone-boundary point k = (0.5, 0.5, −0.5)", "least_direct_gap_eV": 3.39, "least_direct_gap_at": "near k = (0.5, 0.39, −0.5)"}, "ground_state": {"method": "r²SCAN+rVV10", "program": "our DFT code", "energy_above_hull_meV_per_atom": 3, "band_gap_eV": 2.44, "magnetic_order_without_4f_moments": "none"}, "run_times": {"this_property": ["Our DFT code, HSE06 single point with band energies (12 atoms, 30 k-points, bands at 5 k-points): 3.0 min on 16 vCPUs (Intel Xeon)."]}}